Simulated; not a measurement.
{"formula": "RbPb2PuCl8", "space_group": "Pmmm", "property": "refractive index and optical absorption", "method": {"name": "r²SCAN+rVV10 by independent particles, moved to HSE06's gap, without excitons, local fields, phonons or spin–orbit coupling", "program": "dft", "known_error": "We have no test on magnets, and in our tests on 54 other crystals with direct gaps over 1.2 eV, it missed the refractive index measured below the gap by 3% on average."}, "notes": ["Spin–orbit coupling, which is left out, splits a partly filled f shell, and may change the gap and this spectrum markedly.", "The onsets share the error of HSE06's gap. We have no test on such magnets, and in our tests on four magnetic dioxides of actinides HSE06 missed the measured gap by 0.3 eV on average.", "Coordinates of k are in the reciprocal axes of the conventional cell.", "The remaining notes are on the crystal's structure and ground state.", "A partly filled 5f shell has several states in r²SCAN, and a calculation can end in one that is up to 0.1 eV per atom above the lowest, with another gap and another ranking of the magnetic orders.", "r²SCAN puts the filled 5f levels of plutonium too high and the empty ones too low, so the real gap may be much wider than r²SCAN's, as it was by 1.5 to 2 eV in our tests of three dioxides.", "r²SCAN+rVV10 can choose the wrong magnetic order, or give one to a crystal that really has none."], "caution": "Some of these results are doubtful; see the notes after them.", "values": {"refractive_index_at_long_wavelengths": 1.83, "electronic_permittivity": 3.34, "refractive_index_at_589_nm": 1.86, "refractive_index_at_589_nm_by_polarisation": {"along a": 1.84, "along b": 1.86, "along c": 1.86}, "birefringence_at_long_wavelengths": 0.019, "birefringence_at_589_nm": 0.02, "abbe_number": 42, "onset_of_direct_absorption_at_1_per_μm_eV": 5.28, "onset_above_band_gap_eV": 1.82, "onset_of_direct_absorption_at_10_per_μm_eV": 6.35, "direct_absorption_at_589_nm_per_μm": 0, "efficiency_of_an_ideal_solar_cell_0.5_μm_thick_by_direct_absorption_percent": 0.1}, "structure": {"cell": {"a": 4.994, "b": 7.08, "c": 9.687}, "sites": [["Rb", "1a", 0, 0, 0], ["Pb", "2t", 0.5, 0.5, 0.2409], ["Pu", "1c", 0, 0, 0.5], ["Cl", "2o", 0.5, 0.2691, 0], ["Cl", "2p", 0.5, 0.2231, 0.5], ["Cl", "4u", 0, 0.2546, 0.2771]], "relaxed_in": "r²SCAN+rVV10", "starting_structure": "a calculated one from the Alexandria database"}, "ground_state": {"method": "r²SCAN+rVV10", "program": "dft", "energy_above_hull_meV_per_atom": 50, "magnetic_order": "ferromagnetic", "kind_of_order_is_decided_in_this_method": false}, "notes_on_the_results": {"notes": ["Every transition is moved up by 2.54 eV, which makes the least direct gap 3.49 eV, as in HSE06. The band gap in HSE06 is 3.46 eV, and without phonons nothing is absorbed between the two.", "The transition across r²SCAN+rVV10's least direct gap, at the zone-boundary point k = (0, 0.5, 0.5), is forbidden or nearly so: its Kane energy 2|p|²/m is under 0.01 eV. No transition at that point up to 3.0 eV higher has a mean Kane energy of 1 eV.", "Direct absorption that is under 1 per μm, but can still matter in a thick piece, begins at the least direct gap of 3.49 eV.", "Some polarisation reaches 1 per μm at 3.85 eV, and each has done so by 5.23 eV. But they don't all reach it at once until 5.45 eV. By axis, it is first reached at 3.85 eV along a, 4.22 eV along b and 5.22 eV along c.", "Up to 10 eV, the mean ε₂, smoothed by 0.1 eV, has peaks of 0.62 at 5.9 eV, 0.95 at 6.5 eV and 6.8 at 8.4 eV.", "The shift exceeds the gap that it corrects, so the strength of the absorption near the edge is uncertain. Where that absorption is strong, the index is uncertain too, even at long wavelengths. In a magnet one shift for all transitions is crude, and those within an ion's own shell, which colour many such crystals, are missing. With Pb and Pu, spin–orbit coupling could lower the edge by anything from almost nothing to about 1.2 eV, and no value from this spectrum is corrected for that. If p, d or f levels of Pb and Pu form a band edge, spin–orbit coupling mixes them, which can brighten a weak or forbidden transition, though not one that parity forbids, and can shrink the spread between polarisations. r²SCAN+rVV10 misplaces the f levels of Pu, so the transitions from or to them are unreliable.", "The remaining notes are on the crystal's structure and ground state.", "The crystal's relaxation moved far from the starting structure.", "The crystal's relaxation began in space group P2/m with 12 atoms in the primitive cell, and ended within 0.03 Å of the higher symmetry of space group Pmmm.", "The ground state's moments on plutonium are the spins alone, without the orbital moments that spin–orbit coupling brings. The real moments on plutonium, and their order, may be quite different, or they may vanish.", "The magnetic order is undecided, since the lowest states are too close to rank with confidence."]}, "run_times": {"this_property": ["HSE06 single point with band energies, 2 runs (12 atoms, 24 k-points, bands at 5 k-points, spin-polarised): 5.6 to 7.6 min each on 16 vCPUs (Intel Xeon).", "PBEsol+U single point, 2 runs (12 atoms, 12 k-points, spin-polarised): 20 to 26 s each on 4 vCPUs (Intel Xeon).", "PBEsol+U search for the lowest filling of the orbitals (12 atoms, 12 k-points, spin-polarised, light settings): 57 s on 4 vCPUs (Intel Xeon).", "r²SCAN+rVV10 single point with independent-particle optics, 2 runs (12 atoms, 120 k-points, spin-polarised): 71 s (1 k-point for the optics, 32 empty bands) and 26 min (73 empty bands, k·p interpolation between the k-points) on 16 vCPUs (Intel Xeon).", "Together these used 11 vCPU-hours."]}}